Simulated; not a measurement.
{"material": "amorphous Si₅₆Al₃₇Zr₇ oxynitride with 6% N", "family": "silicate glasses and oxynitrides", "design": {"base": "Si", "second": "Al", "second_percent": 37, "third": "Zr", "third_percent": 7, "fourth": null, "fourth_percent": 0, "nitrogen": 6}, "nominal_atomic_percent": {"Al": 13.4, "N": 3.83, "O": 59.97, "Si": 20.27, "Zr": 2.53}, "method": "One cell of this glass, which learned potentials quenched from the melt and DFT then relaxed. One cell's values scatter about the glass's. Springs kept the hot anions from pairing. So fast a quench leaves more disorder than a real glass has, and the composition may really crystallise or unmix. VASP then calculated the cells in r²SCAN+rVV10 at one k-point, without spin. A learned potential proposes how the ions follow a strain or a field, and directions in which it slides are pinned. That can leave one cell's modulus a fifth too high. The moduli are Voigt's averages, an upper bound. Neighbours are counted within 1.32 times the cation's usual distance to its three nearest anions, and their means are over the cations. The mean bond length averages each kind of bond's median. The formation energy is from the elements' crystals and molecules, with no correction. The electrons' responses are plain r²SCAN's. The spectrum is of independent electrons on a finer mesh, with the empty bands raised by HSE06's shift. Tauc's line is fitted where α is 30,000 to 200,000 per cm, and no gap is given where it ends well below the cells' lowest transitions. The index is at 633 nm, from ε∞ in a finite field, with that spectrum's dispersion.", "check_against_measurements": {"summary": "Against measurements on dense films and bulk glasses of oxides and oxynitrides, this method's mean error, and its root-mean-square error in a change, were: density 1% low and 5% (45 cases); Young's modulus 18% low and 21% (29 cases); index 1% high and 3% (34 cases); dielectric constant κ 3% low and 37% (76 cases); Tauc gap 13% low and 23% (31 cases, and 1 with no value). Over amorphous materials of all sorts, they were 1% high and 2% for 50 bond lengths, and 1% high and 13% for 53 coordination numbers. No formation energy or thermal conductivity was compared.", "properties": {"density": {"bar": "met", "least_change_taken_as_resolved": "12%"}, "Young's modulus": {"bar": "missed, with an error in a change of 21% (23% among films), against a bar of 11% and 64% for predicting no change", "least_change_taken_as_resolved": "26%"}, "refractive index": {"bar": "missed, with an error in a change of 4.1% among films, against a bar of 3.5% and 19% for predicting no change", "least_change_taken_as_resolved": "7%"}, "dielectric constant κ": {"bar": "missed, with an error in a change of 37% (45% among films), against a bar of 15% and 90% for predicting no change", "least_change_taken_as_resolved": "45%"}, "Tauc gap": {"bar": "missed, with an error in a change of 23%, against a bar of 9% and 39% for predicting no change", "least_change_taken_as_resolved": "26%"}, "mean bond length": {"bar": "missed, with an error in a change of 2.7% among films, against a bar of 2% and 22% for predicting no change", "least_change_taken_as_resolved": "4%"}, "mean coordination number": {"bar": "missed, with an error in a change of 13% (15% among films), against a bar of 10% and 69% for predicting no change", "least_change_taken_as_resolved": "17%"}}}, "atoms_in_the_cell": {"Al": 13, "N": 3, "O": 61, "Si": 20, "Zr": 3}, "density_g_per_cm3": 2.664, "youngs_modulus_gpa": 78.176, "mean_coordination": 4.222, "mean_bond_length_angstrom": 1.739, "formation_energy_ev_per_atom": -2.974, "bulk_modulus_gpa": 49.957, "shear_modulus_gpa": 31.543, "failures": [], "structure_from_the_learned_potential": {"cubic_cell_side_angstrom": 11.15, "positions_angstrom": {"Al": [[3.156, 7.99, 0.075], [10.627, 0.543, 7.274], [4.578, 9.035, 2.173], [6.678, 8.431, 8.164], [5.686, 2.378, 6.096], [8.806, 5.37, 3.823], [1.731, 1.222, 0.841], [3.361, 5.908, 2.388], [4.852, 10.627, 7.066], [1.261, 5.253, 4.301], [2.818, 9.852, 4.772], [6.529, 5.09, 2.153], [10.602, 5.096, 8.693]], "N": [[4.765, 11.054, 8.878], [4.284, 9.988, 3.711], [5.454, 2.501, 7.966]], "O": [[1.455, 7.96, 11.092], [0.517, 6.251, 9.277], [8.551, 8.329, 0.997], [3.249, 9.964, 6.624], [4.231, 4.992, 7.679], [4.035, 9.572, 0.247], [9.49, 3.457, 4.631], [8.0, 7.84, 7.073], [9.304, 10.704, 6.695], [0.967, 10.965, 7.713], [5.048, 0.679, 5.64], [8.597, 8.602, 3.609], [6.264, 8.653, 2.209], [3.035, 5.307, 4.148], [4.164, 6.946, 10.296], [1.317, 0.057, 2.012], [8.496, 6.127, 5.29], [5.728, 1.613, 10.726], [10.427, 3.622, 9.488], [10.775, 1.973, 6.367], [1.523, 5.864, 2.479], [5.363, 4.494, 9.964], [5.1, 5.481, 3.115], [8.777, 1.869, 10.855], [0.329, 1.805, 0.006], [2.974, 0.716, 10.821], [6.963, 10.521, 4.508], [0.974, 3.692, 4.883], [5.248, 7.517, 7.908], [7.803, 6.394, 2.64], [5.706, 0.896, 2.781], [10.402, 5.469, 3.157], [7.331, 0.75, 8.845], [6.028, 3.414, 1.451], [3.591, 7.599, 1.816], [4.992, 6.291, 5.585], [1.567, 11.038, 4.654], [7.253, 2.236, 5.354], [9.998, 1.042, 8.993], [1.207, 8.397, 7.215], [2.666, 2.56, 1.477], [9.358, 5.574, 7.709], [8.749, 10.433, 10.645], [7.509, 4.181, 3.447], [3.815, 5.009, 0.838], [11.075, 1.673, 3.667], [3.318, 3.177, 9.553], [10.098, 8.22, 10.079], [2.006, 8.325, 4.69], [10.434, 10.386, 3.401], [8.285, 1.827, 2.834], [6.807, 5.509, 7.3], [10.75, 6.238, 0.563], [6.42, 9.793, 7.033], [2.638, 9.598, 9.214], [11.004, 7.939, 2.555], [0.713, 6.269, 5.601], [4.898, 3.631, 5.195], [10.544, 8.5, 5.209], [7.408, 8.458, 9.708], [6.253, 6.035, 0.683]], "Si": [[10.241, 8.832, 3.632], [5.78, 1.246, 9.108], [10.332, 2.24, 10.213], [0.87, 7.842, 5.715], [0.037, 6.393, 2.095], [8.598, 0.601, 9.778], [4.567, 5.067, 4.622], [5.29, 6.116, 7.163], [4.958, 5.749, 10.962], [0.176, 7.222, 10.507], [0.598, 0.229, 3.426], [8.205, 6.205, 6.831], [5.498, 11.088, 4.112], [8.676, 8.782, 10.612], [1.965, 9.739, 7.724], [8.086, 2.781, 4.126], [4.549, 3.776, 8.688], [10.936, 2.665, 4.938], [3.638, 10.59, 10.091], [7.691, 7.99, 2.31]], "Zr": [[6.902, 1.706, 1.452], [4.055, 2.96, 0.27], [8.119, 9.561, 5.762]]}}, "structure_relaxed_by_dft": {"cubic_cell_side_angstrom": 11.117, "positions_angstrom": {"Al": [[3.143, 7.991, 0.063], [10.613, 0.544, 7.266], [4.56, 9.023, 2.163], [6.636, 8.411, 8.152], [5.659, 2.375, 6.073], [8.811, 5.326, 3.838], [1.746, 1.214, 0.868], [3.359, 5.905, 2.36], [4.84, 10.589, 7.038], [1.234, 5.235, 4.25], [2.805, 9.83, 4.77], [6.531, 5.073, 2.142], [10.564, 5.056, 8.668]], "N": [[4.754, 11.029, 8.848], [4.274, 9.956, 3.716], [5.428, 2.517, 7.935]], "O": [[1.437, 7.919, 11.063], [0.524, 6.213, 9.232], [8.538, 8.334, 1.003], [3.238, 9.924, 6.613], [4.169, 5.0, 7.643], [4.043, 9.566, 0.267], [9.466, 3.477, 4.619], [7.972, 7.811, 7.09], [9.284, 10.659, 6.727], [0.974, 10.927, 7.725], [5.037, 0.677, 5.625], [8.566, 8.561, 3.605], [6.239, 8.602, 2.213], [3.014, 5.301, 4.109], [4.17, 6.96, 10.259], [1.353, 0.039, 2.038], [8.466, 6.13, 5.277], [5.717, 1.62, 10.688], [10.388, 3.627, 9.533], [10.741, 1.974, 6.351], [1.53, 5.84, 2.416], [5.365, 4.516, 9.899], [5.092, 5.477, 3.087], [8.738, 1.841, 10.838], [0.319, 1.779, 0.065], [2.967, 0.722, 10.794], [6.97, 10.5, 4.494], [1.0, 3.667, 4.841], [5.192, 7.526, 7.869], [7.827, 6.352, 2.617], [5.704, 0.885, 2.758], [10.415, 5.441, 3.167], [7.312, 0.776, 8.782], [6.038, 3.408, 1.437], [3.571, 7.594, 1.803], [4.959, 6.305, 5.544], [1.537, 11.004, 4.68], [7.237, 2.223, 5.353], [9.988, 1.06, 8.972], [1.201, 8.354, 7.212], [2.676, 2.556, 1.509], [9.305, 5.521, 7.701], [8.707, 10.387, 10.559], [7.479, 4.174, 3.459], [3.824, 5.015, 0.82], [11.015, 1.662, 3.653], [3.311, 3.18, 9.544], [10.052, 8.178, 10.018], [1.989, 8.306, 4.676], [10.391, 10.351, 3.387], [8.283, 1.836, 2.818], [6.749, 5.5, 7.268], [10.676, 6.212, 0.544], [6.409, 9.764, 7.01], [2.644, 9.545, 9.213], [10.971, 7.908, 2.543], [0.704, 6.233, 5.579], [4.886, 3.631, 5.164], [10.502, 8.468, 5.203], [7.345, 8.39, 9.706], [6.271, 6.018, 0.669]], "Si": [[10.206, 8.796, 3.622], [5.758, 1.261, 9.069], [10.304, 2.226, 10.227], [0.863, 7.808, 5.706], [0.041, 6.368, 2.064], [8.571, 0.601, 9.715], [4.545, 5.066, 4.588], [5.234, 6.121, 7.128], [4.969, 5.757, 10.912], [0.164, 7.186, 10.456], [0.59, 0.222, 3.431], [8.165, 6.181, 6.82], [5.492, 11.051, 4.099], [8.636, 8.741, 10.57], [1.968, 9.694, 7.719], [8.06, 2.772, 4.12], [4.524, 3.787, 8.649], [10.911, 2.662, 4.92], [3.641, 10.568, 10.065], [7.673, 7.95, 2.304]], "Zr": [[6.914, 1.688, 1.426], [4.054, 2.966, 0.286], [8.115, 9.519, 5.752]]}}, "run_times": ["melt and quench on the learned potential PET-MAD-S 1.6, 6 runs (97 to 102 atoms): 5,489 to 7,896 s each on 4 vCPUs (AMD EPYC).", "r²SCAN+rVV10 relaxation in VASP, 6 runs (97 to 102 atoms): 290 to 812 s each on 16 vCPUs (AMD EPYC, Intel Xeon).", "r²SCAN response to a field in VASP, 4 runs (97 to 102 atoms): 696 to 1,567 s each on 16 vCPUs (AMD EPYC, Intel Xeon).", "r²SCAN+rVV10 force constants in VASP, 4 runs (97 to 102 atoms): 381 to 509 s each on 16 vCPUs (AMD EPYC, Intel Xeon).", "r²SCAN+rVV10 elastic constants in VASP, 6 runs (97 to 102 atoms): 522 to 974 s each on 16 vCPUs (AMD EPYC, Intel Xeon).", "HSE06 levels in VASP, 4 runs (97 to 102 atoms): 92 to 144 s each on 16 vCPUs (AMD EPYC, Intel Xeon).", "r²SCAN optical spectrum in VASP, 4 runs (97 to 102 atoms): 427 to 615 s each on 16 vCPUs (AMD EPYC, Intel Xeon).", "r²SCAN response to a field in VASP (again, by damped steps, as the Born charges had missed their sum rule) (102 atoms): 1,159 s on 16 vCPUs (Intel Xeon)."]}